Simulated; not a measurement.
{"formula": "Ti4GaAsN2", "space_group": "P-6m2", "property": "electric field gradients and quadrupole couplings", "method": {"name": "r²SCAN", "program": "dft", "known_error": "In our tests on 74 crystals, 83 quadrupole couplings of various elements lay typically 10% from the measured ones, and within 25% four times in five, though small ones can be far off."}, "notes": ["The gradients are for atoms at rest. Vzz is the tensor's principal value of largest size. A coupling is the size of eQVzz/h, for the isotope's tabulated quadrupole moment Q (Stone, IAEA, INDC(NDS)-0833, 2021). A site's number counts its element's sites in the structure's order."], "caution": "Some of these results are doubtful; see the notes after them.", "structure": {"cell": {"a": 3.1, "c": 12.412}, "sites": [["Ti", "2g", 0, 0, 0.3513], ["Ti", "2h", "1/3", "2/3", 0.1722], ["Ga", "1a", 0, 0, 0], ["As", "1d", "1/3", "2/3", 0.5], ["N", "2i", "2/3", "1/3", 0.2596]], "relaxed_in": "r²SCAN", "starting_structure": "a calculated one from the Open Quantum Materials Database"}, "values": {"sites": {"Ti1": {"Vzz_1e21_V_per_m2": 0.1, "asymmetry": 0.0, "isotope": "49Ti", "quadrupole_coupling_size_MHz": 0.574, "highest_NQR_line_MHz": 0.123}, "Ti2": {"Vzz_1e21_V_per_m2": 1.09, "asymmetry": 0.0, "isotope": "49Ti", "quadrupole_coupling_size_MHz": 6.52, "highest_NQR_line_MHz": 1.4}, "Ga": {"Vzz_1e21_V_per_m2": -15.5, "asymmetry": 0.0, "isotope": "69Ga", "quadrupole_coupling_size_MHz": 64.3, "highest_NQR_line_MHz": 32.1}, "As": {"Vzz_1e21_V_per_m2": -8.23, "asymmetry": 0.0, "Vzz_axis": "along c", "isotope": "75As", "quadrupole_coupling_size_MHz": 61.9, "highest_NQR_line_MHz": 30.9}, "N": {"Vzz_1e21_V_per_m2": -0.12, "asymmetry": 0.0, "isotope": "14N", "quadrupole_coupling_size_MHz": 0.06, "highest_NQR_line_MHz": 0.045}}}, "ground_state": {"method": "r²SCAN", "program": "dft", "energy_above_hull_meV_per_atom": 69, "magnetic_order": "none"}, "notes_on_the_results": {"notes": ["By Löwdin's projections, As's p orbital along the axis of Vzz holds 1.38 electrons, and the two across it 1.22 each on average. These counts move charge from anions to cations, so they compare only between sites with like neighbours, and to about 0.03 electron. In our tests an imbalance of under 0.2 electron followed the gradient poorly.", "At Ti1, Ti2, Ga and N, a coarser mesh of k-points may change the gradient by up to a quarter, or by 0.04 × 10²¹ V/m² where it is small."]}, "run_times": {"this_property": ["r²SCAN single point with electric field gradients (8 atoms, 4,732 k-points): 17 s on 16 vCPUs (AMD EPYC).", "r²SCAN single point with electric field gradients (8 atoms, 2,205 k-points): 26 s on 4 vCPUs (AMD EPYC).", "r²SCAN single point (8 atoms, 1,024 k-points): 31 s on 4 vCPUs (AMD EPYC).", "Together these used 8.3 vCPU-minutes."]}}